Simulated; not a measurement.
{"formula": "C3H14FInN2O6P2", "space_group": "P-1", "property": "Bader charges", "method": {"name": "r²SCAN+rVV10, with Bader's analysis of the density", "program": "our DFT code", "known_error": "In our tests on over 100 crystals, our DFT code's and VASP's mean charges of an element differed by 0.01 e in the median, and by about 0.3 e at most, in perchlorates, where our DFT code's match a calculation with all the electrons."}, "notes": ["Sites are numbered by element in the order of the structure's list, and are given only where an element's atoms differ by 0.05 e or more.", "A Bader charge is not an oxidation state: in a salt it's usually smaller, and in an alloy it also counts how the atoms share the space.", "Our own script averages the atoms' charges, and gives any maximum of the density on a bond between two like atoms of a non-metal or metalloid to those atoms.", "The remaining notes are on the crystal's structure and ground state.", "The gap in r²SCAN+rVV10 is typically 20 to 30% too narrow, by our tests."], "values": {"mean_charges_e": {"N": -1.17, "H": 0.16, "In": 2.14, "C": 0.19, "P": 3.67, "O": -1.53, "F": -0.79}, "charges_of_unlike_sites_e": {"H1": 0.07, "H2": 0.54, "H3": 0.04, "H4": 0.49, "H5": 0.51, "H6": 0.04, "H7": -0.6, "H8": 0.49, "H9": 0.51, "H10": -0.58, "H11": 0.04, "H12": 0.09, "H13": 0.52, "H14": 0.11, "C1": 0.32, "C2": -0.04, "C3": 0.28}, "mean_basin_volumes_Å3": {"N": 12.7, "H": 5.0, "In": 11.3, "C": 8.2, "P": 3.7, "O": 16.8, "F": 15.0}}, "structure": {"cell": {"a": 5.422, "b": 10.146, "c": 10.235, "alpha": 113.26, "beta": 95.38, "gamma": 93.35}, "sites": [["N", "2i", 0.107, 0.1236, 0.4288], ["N", "2i", 0.3351, 0.0207, 0.1409], ["H", "2i", -0.0114, 0.1913, 0.2679], ["H", "2i", 0.055, 0.8429, 0.5217], ["H", "2i", 0.057, 0.3986, 0.5113], ["H", "2i", 0.082, 0.0143, 0.3651], ["H", "2i", 0.2378, 0.0253, 0.0514], ["H", "2i", 0.2197, 0.4351, 0.3846], ["H", "2i", 0.2264, 0.5933, 0.7423], ["H", "2i", 0.2505, 0.143, 0.5099], ["H", "2i", 0.2438, 0.9435, 0.1665], ["H", "2i", 0.2929, 0.607, 0.2056], ["H", "2i", 0.3829, 0.3859, 0.5143], ["H", "2i", 0.4244, 0.2423, 0.2167], ["H", "2i", 0.5076, 0.9859, 0.1162], ["H", "2i", 0.4641, 0.8357, 0.664], ["In", "2i", 0.2256, 0.2617, 0.8981], ["C", "2i", 0.1571, 0.2106, 0.343], ["C", "2i", 0.2072, 0.3679, 0.4452], ["C", "2i", 0.3782, 0.1648, 0.2621], ["P", "2i", 0.2106, 0.6107, 0.8845], ["P", "2i", 0.3235, 0.7533, 0.2998], ["O", "2i", 0.0382, 0.3281, 0.0835], ["O", "2i", 0.1197, 0.8261, 0.2434], ["O", "2i", 0.2256, 0.4636, 0.8874], ["O", "2i", 0.2945, 0.7682, 0.4498], ["O", "2i", 0.4163, 0.1838, 0.7094], ["O", "2i", 0.4301, 0.7198, 0.9757], ["F", "2i", 0.1938, 0.0484, 0.8899]], "relaxed_in": "r²SCAN+rVV10", "starting_structure": "a measured one from the Crystallography Open Database"}, "ground_state": {"method": "r²SCAN+rVV10", "program": "our DFT code", "energy_above_hull_meV_per_atom": 59, "magnetic_order": "none"}, "run_times": {"this_property": ["Our DFT code, r²SCAN+rVV10 single point with Bader charges (58 atoms, 96 k-points): 58 s on 16 vCPUs (AMD EPYC)."]}}